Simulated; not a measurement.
{"formula": "Ac4N2Te2Se", "space_group": "C2/m", "property": "refractive index and optical absorption", "method": {"name": "r²SCAN+rVV10 by independent particles, moved to HSE06's gap, without excitons, local fields, phonons or spin–orbit coupling", "program": "dft", "known_error": "In our tests on 54 crystals with direct gaps over 1.2 eV, it missed the refractive index measured below the gap by 3% on average, while Abbe numbers were about a quarter too high, and absorption near the edge was often only half the measured."}, "notes": ["If p, d or f levels of Te form a band edge, spin–orbit coupling mixes them, which can brighten a weak or forbidden transition, though not one that parity forbids.", "The onsets share the error of HSE06's gap. In our tests on 150 semiconductors to which it gave 1 to 4 eV, HSE06 missed the measured gap by 0.3 eV on average, and was up to about 1 eV too narrow in ionic ones.", "The remaining notes are on the crystal's structure and ground state.", "Without spin–orbit coupling, a narrow gap in r²SCAN+rVV10 of a compound of Sb, Te, Hg or Tl can be too wide as well as too narrow."], "caution": "Some of these results are doubtful; see the notes after them.", "structure": {"cell": {"a": 16.642, "b": 4.323, "c": 8.002, "beta": 110.07}, "sites": [["Ac", "4i", 0.2122, 0, 0.1584], ["Ac", "4i", 0.4607, 0, 0.241], ["N", "4i", 0.3266, 0, 0.022], ["Te", "4i", 0.1301, 0, 0.5347], ["Se", "2a", 0, 0, 0]], "relaxed_in": "r²SCAN+rVV10", "starting_structure": "a calculated one from the Alexandria database"}, "values": {"refractive_index_at_long_wavelengths": 2.63, "electronic_permittivity": 6.9, "refractive_index_at_589_nm": 2.98, "refractive_index_at_589_nm_by_polarisation": {"along c": 2.86, "perpendicular to the bc plane": 2.94, "along b": 3.12}, "birefringence_at_long_wavelengths": 0.069, "birefringence_at_589_nm": 0.259, "abbe_number": null, "onset_of_direct_absorption_at_1_per_μm_eV": 1.99, "onset_above_band_gap_eV": 0.42, "onset_of_direct_absorption_at_10_per_μm_eV": 3.31, "direct_absorption_at_589_nm_per_μm": 3.8, "efficiency_of_an_ideal_solar_cell_0.5_μm_thick_by_direct_absorption_percent": 18.1}, "ground_state": {"method": "r²SCAN+rVV10", "program": "dft", "energy_above_hull_meV_per_atom": 4, "magnetic_order": "none"}, "notes_on_the_results": {"notes": ["Every transition is moved up by 0.44 eV, which makes the least direct gap 1.62 eV, as in HSE06. The band gap in HSE06 is 1.58 eV, and without phonons nothing is absorbed between the two.", "The transition across r²SCAN+rVV10's least direct gap, at Γ, is weak: its Kane energy 2|p|²/m is 0.04 eV, as a mean over polarisations. The first transition at that point whose mean Kane energy is 1 eV or more lies 1.74 eV higher.", "Direct absorption that is under 1 per μm, but can still matter in a thick piece, begins at the least direct gap of 1.62 eV.", "The polarisations' onsets lie close together: their spread, from where one reaches 1 per μm to where all do, is 0.06 eV.", "Up to 9 eV, the mean ε₂, smoothed by 0.1 eV, has peaks of 1.4 at 2.3 eV and 11 at 5.6 eV.", "Light of 589 nm lies above the direct gap, so the index there is the real part of a complex one, which we haven't tested and which can change fast with the wavelength. The mean index doesn't rise from 656 nm to 486, where it is 2.87 and 2.84, so it has no Abbe number.", "Sunlight (AM1.5G) offers 26.3 mA/cm² above the band gap of 1.58 eV, of which a film 500 nm thick on a mirror, with no reflection at its front, absorbs 15.5. With only the radiative loss of a perfect absorber with that gap, a film's efficiency would be 18.1%.", "Spin–orbit coupling, which is left out, narrows the least direct gap by 0.14 eV, and may move the onsets by as much."]}, "run_times": {"this_property": ["HSE06 single point with band energies (9 atoms, 80 k-points, bands at 4 k-points): 28 s on 32 vCPUs (AMD EPYC).", "r²SCAN+rVV10 single point with independent-particle optics, 2 runs (9 atoms, 64 k-points): 75 s (1 k-point for the optics, 63 empty bands) and 22 min (96 empty bands, k·p interpolation between the k-points) on 4 vCPUs (Intel Xeon).", "Together these used 1.8 vCPU-hours."]}}